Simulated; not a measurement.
{"formula": "BaIn2CrF8", "space_group": "P-1", "property": "effective masses", "method": {"name": "r²SCAN+U without spin–orbit coupling or phonons, as the bare bands' conductivity masses, averaged over each edge's carriers at 300 K", "program": "The DFT code and BoltzTraP2 26.3.1"}, "notes": ["A carrier's mass is the harmonic mean over directions.", "The distance to the next band is the least at one k-point, among the states within 0.1 eV of the edge.", "A density-of-states mass is that of one band with both spins which would hold as many carriers.", "Spin–orbit coupling on its heavy atoms can change the masses markedly.", "The moments are held in their order, which a real crystal may have lost at 300 K. Another order, even of nearly the same energy, can halve or double a heavy mass.", "Values are capped at 50 mₑ. A heavier mass is only rough, and the interpolation's noise can make it far too light.", "These masses can depend strongly on the U, and with the same U two codes differed by a quarter in one of our tests. Real carriers in such a crystal may hop as small polarons, which are left out.", "Coordinates of k are in the reciprocal axes of the conventional cell.", "The remaining notes are on the crystal's structure and ground state.", "In our tests on five chlorides and bromides, the gap in r²SCAN with a U was up to 1.5 eV too narrow. We have tested no fluoride, whose gap may be several eV too narrow.", "r²SCAN+U can choose the wrong magnetic order, or give one to a crystal that really has none."], "caution": "Some of these results are doubtful; see the notes after them.", "values": {"electron_mass_mₑ": 0.9, "electron_masses_by_direction_mₑ": {"at 4° from the normal to the ab plane": 0.65, "at 20° from b": 0.76, "at 4° from [1−10]": 2.0}, "electron_density_of_states_mass_mₑ": 0.72, "effective_density_of_conduction_states_at_300_K_per_cm3": 1.5e+19, "conduction_bottom_at": "zone-boundary point k = (0, 0, 0.5)", "distance_to_the_next_conduction_band_of_its_spin_eV": 0.86, "distance_to_the_conduction_bottom_of_the_other_spin_eV": 0.03, "hole_mass_mₑ": 16, "hole_masses_by_direction_mₑ": {"at 12° from [110]": 8.3, "at 11° from [1−10]": 16, "normal to the ab plane": "over 50"}, "hole_density_of_states_mass_mₑ": 7.7, "effective_density_of_valence_states_at_300_K_per_cm3": 5.3e+20, "valence_top_at": "zone-boundary point k = (0, 0, 0.5)", "distance_to_the_next_valence_band_of_its_spin_eV": 0.18, "distance_to_the_valence_top_of_the_other_spin_eV": 0.48}, "structure": {"cell": {"a": 6.334, "b": 4.317, "c": 7.589, "alpha": 80.39, "beta": 77.21, "gamma": 74.98}, "sites": [["Ba", "1a", 0, 0, 0], ["In", "2i", 0.4315, 0.4305, 0.6804], ["Cr", "1b", 0, 0, 0.5], ["F", "2i", 0.0678, 0.6041, 0.6665], ["F", "2i", 0.2221, 0.836, 0.2864], ["F", "2i", 0.3468, -0.0366, 0.7217], ["F", "2i", 0.2861, 0.4117, 0.9516]], "relaxed_in": "r²SCAN+U (U = 1 eV on Cr)", "starting_structure": "a calculated one from the Alexandria database"}, "ground_state": {"method": "r²SCAN+U", "program": "dft", "energy_above_hull_meV_per_atom": 82, "magnetic_order": "ferromagnetic", "kind_of_order_is_decided_in_this_method": false}, "notes_on_the_results": {"notes": ["Holes, whose edge lies at the zone-boundary point k = (0, 0, 0.5): 8.35 mₑ at 12° from [110], 15.6 at 11° from [1−10] and 1600 normal to the ab plane, with a harmonic mean of 16.3. Their density-of-states mass, that of one band with both spins which would hold as many carriers as all their valleys do, is 7.65 mₑ. At the edge's own wavevector, the next band of its spin lies 0.27 eV lower. Among the states within 0.1 eV of the edge, that vertical distance falls to about 0.18 eV. The other spin's edge lies about 0.48 eV lower.", "The remaining notes are on the crystal's structure and ground state.", "The crystal's relaxation moved far from the starting structure.", "The magnetic order is undecided, since the lowest states are too close to rank with confidence.", "The gap depends on the order: in r²SCAN+U and on the same k-points, another state, with opposed spins and no net moment, has a gap that is 0.05 eV wider."], "on_the_method": {"known_error": "We have no test on magnets or on bands as narrow as its holes', whose masses depend strongly on the functional and the U, and whose real carriers often hop as small polarons."}}, "run_times": {"this_property": ["r²SCAN+U single point with band energies, 5 runs (12 atoms, 216 k-points, spin-polarised): from 23 s (bands at 284 k-points) to 42 s (bands at 152 k-points) on 16 vCPUs (AMD EPYC), summing to 2.8 min.", "BoltzTraP2, band interpolation and Boltzmann transport (12 atoms, 7 bands, 669 irreducible k-points): 14 s on 4 vCPUs (Intel Xeon).", "Together these used 46 vCPU-minutes."]}}